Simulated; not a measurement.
{"formula": "Y6As2Te3Se", "space_group": "C2/m", "property": "electric field gradients and quadrupole couplings", "method": {"name": "r²SCAN+rVV10", "program": "dft", "known_error": "In our tests on 74 crystals, 83 quadrupole couplings of various elements lay typically 10% from the measured ones, and within 25% four times in five, though small ones can be far off."}, "notes": ["The gradients are for atoms at rest. Vzz is the tensor's principal value of largest size. A coupling is the size of eQVzz/h, for the isotope's tabulated quadrupole moment Q (Stone, IAEA, INDC(NDS)-0833, 2021). A site's number counts its element's sites in the structure's order.", "Spin–orbit coupling is left out, which can move the gradients at and beside Te. In our tests it moved some heavy elements' by next to nothing, and Bi's in Bi₂Se₃ by over half."], "caution": "Some of these results are doubtful; see the notes after them.", "structure": {"cell": {"a": 18.515, "b": 4.178, "c": 8.517, "beta": 104.82}, "sites": [["Y", "4i", 0.1621, 0, 0.6053], ["Y", "4i", 0.1745, 0, 0.0648], ["Y", "4i", 0.4907, 0, 0.2641], ["As", "4i", 0.3332, 0, 0.167], ["Te", "2a", 0, 0, 0], ["Te", "4i", 0.335, 0, 0.6665], ["Se", "2c", 0, 0, 0.5]], "relaxed_in": "r²SCAN+rVV10", "starting_structure": "a calculated one from the Alexandria database"}, "values": {"sites": {"Y1": {"Vzz_1e21_V_per_m2": 3.07, "asymmetry": 0.12}, "Y2": {"Vzz_1e21_V_per_m2": 0.51, "asymmetry": 0.4}, "Y3": {"Vzz_1e21_V_per_m2": -2.72, "asymmetry": 0.01}, "As": {"Vzz_1e21_V_per_m2": 0.49, "asymmetry": 0.49, "Vzz_axis": "at 73° to its shortest bond (to Y)", "isotope": "75As", "quadrupole_coupling_size_MHz": 3.65, "highest_NQR_line_MHz": 1.9}, "Te1": {"Vzz_1e21_V_per_m2": 3.93, "asymmetry": 0.08}, "Te2": {"Vzz_1e21_V_per_m2": 3.55, "asymmetry": 0.08}, "Se": {"Vzz_1e21_V_per_m2": -0.61, "asymmetry": 0.55}}}, "ground_state": {"method": "r²SCAN+rVV10", "program": "dft", "energy_above_hull_meV_per_atom": 17, "magnetic_order": "none"}, "notes_on_the_results": {"notes": ["At As, a coarser mesh of k-points changes the gradient by 8%.", "By Löwdin's projections, As's p orbital along the axis of Vzz holds 1.36 electrons, and the two across it 1.34 each on average. These counts move charge from anions to cations, so they compare only between sites with like neighbours, and to about 0.03 electron. In our tests an imbalance of under 0.2 electron followed the gradient poorly.", "At Y1, Y2, Y3, Te1, Te2 and Se, a coarser mesh of k-points may change the gradient by up to a quarter, or by 0.04 × 10²¹ V/m² where it is small."]}, "run_times": {"this_property": ["r²SCAN+rVV10 single point with electric field gradients, 2 runs (12 atoms): 19 s (288 k-points) and 32 s (600 k-points) on 16 vCPUs (AMD EPYC).", "r²SCAN+rVV10 single point (12 atoms, 288 k-points): 24 s on 16 vCPUs (AMD EPYC).", "Together these used 20 vCPU-minutes."]}}